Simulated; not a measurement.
{"material": "amorphous Ge₂Y₂O₇ on 4H-SiC", "family": "amorphous insulators on GaN and silicon carbide", "design": {"channel": "4H-SiC", "host": "Y", "guest": "Ge", "share": 0.5, "nitrogen": 0}, "what": "band alignment of amorphous Ge₂Y₂O₇ on 4H-SiC(0001)", "method": "The line-up is the mean of 10 stacks in r²SCAN, and the insulator's edges are the median of 6 vibrating cells in dielectric-dependent PBE0. All were quenched with the learned potential PET-MAD. The channel's edges are HSE06's, with spin–orbit coupling. The code is our DFT code, but for the channel's lattice and spin–orbit shift and the permittivity, which are VASP's. The interfaces are abrupt, with no interlayer. A stack has a gap if r²SCAN gives it over 0.3 eV at its one k-point. The others are averaged in, and the barriers are unsound if they are the majority. The optical permittivity is from r²SCAN in VASP.", "check_against_measurements": {"summary": "Barriers for holes were compared with 18 photoemission values from three groups, mostly of simple oxides on GaN. A change of insulator within one group's values was 0.63 eV off, against 1.03 eV for predicting no change, but among the metal oxides alone it was hardly better than predicting no change. Barriers for electrons failed the same check (1.6 eV off, no better than no change), and oxynitrides, the interface's own dipole and the other properties are unchecked.", "properties": {"barrier for holes": {"bar": "missed, with an error in a change of 0.63 eV, where 0.5 was allowed and predicting no change gives 1.03", "least_change_taken_as_resolved": "0.65 eV"}}, "failed": {"barrier for electrons": "an error in a change of 1.63 eV, against a bar of 0.50 and 1.60 for predicting no change"}}, "known_limit": "Against 12 measured cases on GaN and SiC, ten of this method's conduction edges were within about 0.8 eV, as often high as low. MgO's was about 3 eV too low, and that of an oxide of Al and Ti 1.5 eV too high. So a change in the barrier for electrons between insulators was no better than predicting none.", "caveats": ["By our own rule, a cell is partly crystallised if its cations' strongest Bragg peak is over half a perfect crystal's. Glassy ones have 0.15 to 0.4 of it, and some lie between.", "The hybrid's gaps of these glasses can miss those of real films by about 2 eV either way. Silica's is 9.9 eV against a measured 8.9 (Afanas'ev and Stesmans, 2000), and MgO's barriers on GaN are 2.3 eV for holes and 0.1 for electrons, against a measured 1.2 and 2.8 (Supardan and colleagues, 2019)."], "percent_of_stacks_with_a_gap": 70.0, "channel_gap_ev": 3.137, "values": {"electron_barrier_ev": 0.21, "hole_barrier_ev": 2.686, "insulator_gap_ev": 6.034, "density_g_cm3": 4.584, "optical_permittivity": 3.28}, "standard_errors_of_sampling": {"electron_barrier_ev": 0.142, "hole_barrier_ev": 0.145, "insulator_gap_ev": 0.123, "density_g_cm3": 0.075, "optical_permittivity": 0.045}, "partly_crystallised_but_counted_with_the_rest": {"stacks": "0 of 10", "cells_of_the_glass": "0 of 6"}, "definitions": "The barrier for holes is the channel's valence edge less the insulator's, and that for electrons is the insulator's conduction edge less the channel's. By our own rule, the glass's valence edge passes over one filled level for every 20 anions, which in oxides usually puts it 0.2 to 0.7 eV under the highest, and with nitrogen can put it further. Its conduction edge passes over up to as many empty levels that are spread over fewer than ten atoms.", "run_times": ["r²SCAN and HSE06 on the channel's crystal in our DFT code (8 atoms): 8 s on 16 vCPUs (Intel Xeon).", "melt, quench and vibrations of the glass with PET-MAD, 6 runs (110 atoms): 1,279 to 2,156 s each on 4 vCPUs (AMD EPYC, Intel Xeon).", "r²SCAN relaxation of the glass in our DFT code, 6 runs (110 atoms): 194 to 451 s each on 16 vCPUs (AMD EPYC, Intel Xeon).", "levels of the glass in our DFT code, once with HSE06 and twice with dielectric-dependent PBE0, 6 runs (110 atoms): 304 to 824 s each on 16 vCPUs (AMD EPYC, Intel Xeon).", "melt and quench of the insulator on the channel with PET-MAD, 10 runs (279 atoms): 930 to 4,121 s each on 16 vCPUs (AMD EPYC).", "r²SCAN relaxation of the stack in our DFT code, 10 runs (375 atoms): 166 to 498 s each on 16 vCPUs (AMD EPYC, Intel Xeon)."]}